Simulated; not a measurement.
{"material": "amorphous Si₆₀Al₄₀ oxynitride with 22% N", "family": "silicate glasses and oxynitrides", "design": {"base": "Si", "second": "Al", "second_percent": 40, "third": null, "third_percent": 0, "fourth": null, "fourth_percent": 0, "nitrogen": 22}, "nominal_atomic_percent": {"Al": 15.26, "N": 13.61, "O": 48.25, "Si": 22.89}, "method": "One cell of this glass, which learned potentials quenched from the melt and DFT then relaxed. One cell's values scatter about the glass's. Springs kept the hot anions from pairing. So fast a quench leaves more disorder than a real glass has, and the composition may really crystallise or unmix. VASP then calculated the cells in r²SCAN+rVV10 at one k-point, without spin. A cell counts as relaxed if no force is over 0.15 eV/Å. A learned potential proposes how the ions follow a strain or a field, and directions in which it slides are pinned. That can leave one cell's modulus a fifth too high. The moduli are Voigt's averages, an upper bound. Neighbours are counted within 1.32 times the cation's usual distance to its three nearest anions, and their means are over the cations. The mean bond length averages each kind of bond's median. The formation energy is from the elements' crystals and molecules, whose runs had their own cutoff and k-meshes, with no correction. The electrons' responses are plain r²SCAN's. The spectrum is of independent electrons on a finer mesh, with the empty bands raised by HSE06's shift. Tauc's line is fitted where α is 30,000 to 200,000 per cm, and no gap is given where it ends well below the cells' lowest transitions. The index is at 633 nm, from ε∞ in a finite field, with that spectrum's dispersion.", "check_against_measurements": {"summary": "Against measurements on dense films and bulk glasses of oxides and oxynitrides, this method's mean error, and its root-mean-square error in a change, were: density 1% low and 5% (45 cases); Young's modulus 18% low and 21% (29 cases); index 1% high and 3% (34 cases); dielectric constant κ 3% low and 37% (76 cases); Tauc gap 13% low and 23% (31 cases, and 1 with no value). Over amorphous materials of all sorts, they were 1% high and 2% for 50 bond lengths, and 1% high and 13% for 53 coordination numbers. No formation energy or thermal conductivity was compared.", "properties": {"density": {"bar": "met", "least_change_taken_as_resolved": "12%"}, "Young's modulus": {"bar": "missed, with an error in a change of 21% (23% among films), against a bar of 11% and 64% for predicting no change", "least_change_taken_as_resolved": "26%"}, "refractive index": {"bar": "missed, with an error in a change of 4.1% among films, against a bar of 3.5% and 19% for predicting no change", "least_change_taken_as_resolved": "7%"}, "dielectric constant κ": {"bar": "missed, with an error in a change of 37% (45% among films), against a bar of 15% and 90% for predicting no change", "least_change_taken_as_resolved": "45%"}, "Tauc gap": {"bar": "missed, with an error in a change of 23%, against a bar of 9% and 39% for predicting no change", "least_change_taken_as_resolved": "26%"}, "mean bond length": {"bar": "missed, with an error in a change of 2.7% among films, against a bar of 2% and 22% for predicting no change", "least_change_taken_as_resolved": "4%"}, "mean coordination number": {"bar": "missed, with an error in a change of 13% (15% among films), against a bar of 10% and 69% for predicting no change", "least_change_taken_as_resolved": "17%"}}}, "atoms_in_the_cell": {"Al": 16, "N": 14, "O": 49, "Si": 23}, "density_g_per_cm3": 2.875, "youngs_modulus_gpa": 146.309, "mean_coordination": 4.205, "mean_bond_length_angstrom": 1.736, "formation_energy_ev_per_atom": -2.575, "static_dielectric_constant": 7.083, "refractive_index": 1.694, "tauc_gap_ev": 5.98, "bulk_modulus_gpa": 96.971, "shear_modulus_gpa": 58.592, "electronic_dielectric_constant": 2.823, "hse06_gap_between_levels_at_gamma_ev": 5.206, "failures": [], "structure_from_the_learned_potential": {"cubic_cell_side_angstrom": 10.585, "positions_angstrom": {"Al": [[5.635, 2.094, 0.157], [8.321, 4.21, 3.395], [0.946, 10.079, 2.829], [2.65, 5.775, 1.798], [0.356, 7.319, 7.929], [4.037, 2.205, 7.625], [6.15, 4.626, 1.067], [5.564, 9.949, 0.281], [3.651, 10.357, 3.43], [8.067, 8.023, 9.381], [6.979, 4.067, 8.493], [2.268, 4.925, 4.414], [3.805, 3.063, 2.643], [2.932, 0.906, 1.076], [2.218, 4.873, 8.965], [10.475, 6.964, 3.009]], "N": [[2.177, 5.097, 0.2], [2.577, 9.843, 1.91], [0.636, 1.933, 5.69], [7.159, 2.69, 7.208], [6.007, 5.396, 7.508], [3.573, 5.852, 5.756], [0.574, 4.746, 5.329], [9.12, 6.057, 4.01], [8.834, 9.397, 10.307], [8.778, 5.666, 6.787], [4.489, 8.211, 7.119], [9.553, 7.278, 1.492], [6.217, 10.537, 6.965], [0.156, 7.335, 6.095]], "O": [[5.319, 8.898, 1.632], [4.886, 10.12, 4.613], [0.448, 1.447, 2.89], [7.968, 0.892, 8.94], [1.376, 6.011, 3.079], [9.412, 1.422, 0.513], [7.201, 7.897, 7.736], [8.682, 2.707, 2.659], [3.577, 3.97, 7.839], [3.496, 8.58, 9.925], [2.705, 1.26, 8.068], [8.506, 4.618, 9.202], [1.419, 3.075, 9.444], [7.039, 7.272, 2.718], [2.038, 0.224, 4.195], [8.919, 0.874, 6.237], [9.541, 7.293, 8.876], [6.909, 7.129, 5.433], [0.632, 5.516, 8.322], [3.491, 4.79, 2.996], [6.013, 9.274, 9.303], [2.601, 8.417, 5.192], [2.408, 3.024, 4.058], [0.487, 9.896, 6.103], [3.431, 6.237, 8.482], [6.238, 3.727, 10.086], [4.438, 0.724, 0.229], [0.159, 0.873, 8.214], [5.334, 3.162, 1.651], [0.486, 8.559, 3.78], [6.817, 1.472, 4.809], [8.891, 3.265, 5.107], [6.851, 0.675, 0.554], [4.645, 7.524, 3.895], [3.928, 1.311, 2.725], [1.802, 8.245, 8.029], [7.831, 5.048, 1.661], [10.179, 9.891, 1.826], [2.647, 2.685, 1.236], [5.376, 1.77, 8.805], [3.257, 7.416, 1.654], [1.619, 0.709, 10.455], [5.223, 6.043, 1.477], [0.164, 3.475, 1.269], [10.048, 3.455, 7.472], [4.499, 1.813, 6.012], [1.023, 8.314, 0.272], [6.825, 4.881, 4.049], [7.268, 7.012, 10.576]], "Si": [[7.916, 2.115, 5.821], [10.415, 3.392, 5.903], [10.04, 8.736, 0.729], [3.302, 7.924, 8.41], [9.96, 5.978, 5.536], [6.732, 1.254, 7.997], [1.543, 3.586, 0.458], [0.987, 8.556, 5.366], [8.351, 0.405, 10.433], [5.546, 0.678, 5.514], [1.457, 1.392, 9.033], [9.913, 2.197, 1.823], [1.459, 1.746, 4.254], [3.927, 7.503, 5.409], [9.629, 4.912, 8.128], [4.31, 5.376, 7.23], [5.9, 9.035, 7.693], [5.002, 7.444, 2.264], [10.479, 0.692, 6.629], [8.0, 6.68, 1.369], [7.223, 6.424, 6.879], [7.373, 6.396, 4.079], [2.55, 8.606, 0.723]]}}, "structure_relaxed_by_dft": {"cubic_cell_side_angstrom": 10.593, "positions_angstrom": {"Al": [[5.635, 2.095, 0.159], [8.332, 4.207, 3.413], [0.95, 10.081, 2.837], [2.655, 5.782, 1.803], [0.351, 7.329, 7.938], [4.038, 2.211, 7.628], [6.151, 4.618, 1.074], [5.575, 9.961, 0.283], [3.654, 10.356, 3.438], [8.061, 8.052, 9.387], [6.972, 4.066, 8.503], [2.273, 4.933, 4.414], [3.808, 3.062, 2.653], [2.938, 0.91, 1.087], [2.215, 4.877, 8.97], [10.483, 6.969, 3.005]], "N": [[2.181, 5.103, 0.199], [2.584, 9.844, 1.916], [0.646, 1.926, 5.699], [7.158, 2.693, 7.215], [6.01, 5.406, 7.517], [3.575, 5.857, 5.76], [0.576, 4.746, 5.321], [9.127, 6.056, 4.01], [8.835, 9.417, 10.325], [8.788, 5.674, 6.795], [4.492, 8.218, 7.124], [9.557, 7.283, 1.487], [6.221, 10.548, 6.972], [0.161, 7.334, 6.1]], "O": [[5.338, 8.905, 1.629], [4.898, 10.126, 4.611], [0.456, 1.444, 2.891], [7.971, 0.907, 8.952], [1.38, 6.024, 3.08], [9.429, 1.432, 0.51], [7.198, 7.905, 7.74], [8.696, 2.71, 2.668], [3.573, 3.974, 7.846], [3.499, 8.591, 9.932], [2.706, 1.265, 8.079], [8.507, 4.62, 9.204], [1.413, 3.073, 9.457], [7.045, 7.274, 2.716], [2.04, 0.215, 4.201], [8.928, 0.885, 6.246], [9.544, 7.343, 8.877], [6.918, 7.131, 5.433], [0.622, 5.523, 8.333], [3.496, 4.792, 2.995], [6.034, 9.289, 9.314], [2.602, 8.423, 5.188], [2.411, 3.027, 4.063], [0.479, 9.895, 6.114], [3.434, 6.245, 8.489], [6.236, 3.731, 10.1], [4.444, 0.722, 0.238], [0.159, 0.866, 8.227], [5.334, 3.155, 1.658], [0.483, 8.562, 3.78], [6.823, 1.479, 4.814], [8.903, 3.275, 5.116], [6.856, 0.684, 0.556], [4.646, 7.532, 3.889], [3.912, 1.308, 2.734], [1.804, 8.248, 8.033], [7.83, 5.047, 1.661], [10.202, 9.898, 1.824], [2.652, 2.689, 1.237], [5.371, 1.781, 8.813], [3.272, 7.42, 1.645], [1.63, 0.704, 10.472], [5.232, 6.041, 1.475], [0.173, 3.481, 1.286], [10.067, 3.448, 7.475], [4.497, 1.81, 6.014], [1.027, 8.318, 0.276], [6.831, 4.878, 4.057], [7.273, 7.028, 10.576]], "Si": [[7.921, 2.125, 5.829], [10.438, 3.389, 5.904], [10.045, 8.743, 0.726], [3.307, 7.936, 8.413], [9.97, 5.98, 5.54], [6.732, 1.259, 8.008], [1.547, 3.595, 0.46], [0.985, 8.559, 5.37], [8.358, 0.417, 10.444], [5.551, 0.68, 5.517], [1.458, 1.391, 9.049], [9.927, 2.199, 1.828], [1.467, 1.742, 4.26], [3.931, 7.506, 5.409], [9.635, 4.899, 8.13], [4.312, 5.383, 7.236], [5.901, 9.047, 7.701], [5.013, 7.449, 2.258], [10.491, 0.69, 6.636], [8.004, 6.681, 1.357], [7.23, 6.428, 6.885], [7.381, 6.397, 4.077], [2.554, 8.614, 0.724]]}}, "run_times": ["melt and quench on the learned potential PET-MAD-S 1.6 (with VASP's single points, to correct its pressure), 6 runs (97 to 102 atoms): 5,448 to 7,301 s each on 4 vCPUs (AMD EPYC).", "r²SCAN+rVV10 relaxation in VASP, 6 runs (97 to 102 atoms): 221 to 422 s each on 16 vCPUs (AMD EPYC).", "r²SCAN response to a field in VASP, 4 runs (97 to 102 atoms): 771 to 1,265 s each on 16 vCPUs (AMD EPYC).", "r²SCAN+rVV10 force constants in VASP, 4 runs (97 to 102 atoms): 410 to 643 s each on 16 vCPUs (AMD EPYC).", "r²SCAN+rVV10 elastic constants in VASP, 6 runs (97 to 102 atoms): 535 to 1,799 s each on 16 vCPUs (AMD EPYC, Intel Xeon).", "HSE06 levels in VASP, 4 runs (97 to 102 atoms): 98 to 132 s each on 16 vCPUs (AMD EPYC, Intel Xeon).", "r²SCAN optical spectrum in VASP, 4 runs (97 to 102 atoms): 321 to 516 s each on 16 vCPUs (AMD EPYC, Intel Xeon)."]}